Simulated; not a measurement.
{"material": "amorphous SiO₂/largely crystalline HfO₂ with an oxide layer of 75% Dy and 25% Al", "family": "dipole layers between amorphous silica and largely crystalline hafnia", "design": {"dopant": "Dy", "codopant": "Al", "share": 25}, "added_cations_1e14_per_cm2": {"Al": 1.81, "Dy": 5.44}, "method": "Learned potentials made this structure. NEP89 quenched the two films, and PET-MAD relaxed them, and then, with every mass set to 25 u, melted the middle of the stack at 5000 K, held it at 3200 K for 4.5 ps, cooled it to 1400 K in 9 ps and then to 100 K, and relaxed it. r²SCAN in our DFT code at 500 eV (PAW, Γ point, dipole correction) then relaxed it for up to 12 steps, towards 0.12 eV/Å. Atoms tagged 0 stayed where the potentials put them, and those tagged 2 moved as one body. The undoped stacks' and crystalline oxides' values were calculated beforehand in our DFT code, with the same PAW files. A threshold shift is the vacuum step of a blank, which is the same stack with a layer of HfO₂, less this stack's. The learned potential is poor for open 4f shells, so it melted Y in place of Dy, and only the DFT relaxation tells the two apart. There Dy is trivalent, with its 4f electrons held in the core, so their levels are left out of the gap.", "check_against_measurements": "This method missed its check: for six elements, differences between mean shifts were 0.32 V off, where 0.25 was allowed and predicting no change gives 0.44. That supports a large change's direction, and not its size. The other quantities are unchecked. Measured with Al alone, in other stacks: +40 mV for each 10¹⁴/cm² (Suarez-Segovia et al., IEEE Electron Device Letters), and +0.12 V for 0.56 nm of its oxide (Zheng et al., IEEE Transactions on Electron Devices, 2022). Measured with Dy alone, in other stacks: about −0.25 V from a 1 nm cap, of which an unknown share reached the interface (Van Elshocht et al., Journal of Vacuum Science and Technology B 27, 209, 2009).", "limits": "There is no silicon channel, gate metal or fixed charge, and the layer was put at the interface by hand. The potentials have no explicit long-range electrostatics. PET-MAD's energies favour large dipoles more than r²SCAN's do, so it probably exaggerates differences between layers. The slab's free faces can set its gap. The melt's height is fixed by an assumed volume for each oxide, which the added thickness mostly repeats.", "note": "This is one small glass. Its step scatters from glass to glass by 0.6 to 1.2 V, depending on the layer, so only the mean of many is a prediction. A state's shares are as our DFT code divides it among the atoms, and another division would give other shares.", "caution": "Some of these results are doubtful; see the notes after them.", "zero_of_the_shifts": "The blank only adds HfO₂ to HfO₂, which should shift nothing, yet its vacuum step lies 0.26 ± 0.05 V from that of the stack with no layer, for an unknown cause. So the zero of these shifts is unsure by about that much, and those from the blank were mostly more negative than the measured ones.", "threshold_shift_of_all_cells_V": {"mean": -0.287, "standard_error": 0.082, "cells": 128, "mean_from_the_stack_with_no_layer": -0.023}, "r2SCAN": {"vacuum_step_hafnia_less_silica_eV": -1.229, "slab_gap_eV": 4.006, "highest_filled_state_shares": {"Si": 0.0, "O": 0.95, "Hf": 0.02, "Al": 0.01, "Dy": 0.02}, "lowest_empty_state_shares": {"Si": 0.0, "O": 0.45, "Hf": 0.55, "Al": 0.0, "Dy": 0.0}, "threshold_shift_V": -0.311, "largest_force_left_eV_per_angstrom": 0.079, "dopants": {"Al": {"effective_coordination_number": 4.42, "oxygen_bond_angstrom": 1.812, "share_of_its_oxygens_on_Si": 0.11, "share_of_its_oxygens_on_Hf": 0.89}, "Dy": {"effective_coordination_number": 5.37, "oxygen_bond_angstrom": 2.273, "share_of_its_oxygens_on_Si": 0.43, "share_of_its_oxygens_on_Hf": 0.61}}, "Si_O_Si_bridges": 42, "oxygens_on_one_Si": 12, "O_O_bonds": 0}, "structure_from_the_learned_potentials": {"cell_angstrom": [10.5, 10.5, 29.0], "elements": "Si O Si O O O O Si Si Si O Si Si O O O O O Si O O O Si Si O O Si O O Si Si O Si O O O O O Si O O Si O O O O O Si Si O O O O Si Si O O O O O O Si Si O O O O Si O Si O O O Hf Hf O Hf Hf O Hf Hf O O O O O O O O O Hf Hf Hf O O O O O O O Hf Hf Hf Hf O O O O Hf O O O Hf O O Hf O O O O O Hf O O O O O Hf O O O O Hf O Hf Hf Hf Hf O O O O O Hf Al O Dy O Al Dy Dy O Dy O O O O Dy O O O O Dy O", "tags": "11111001000011011001110101010110000100111000010100101100000111001011101122211121121121111122211112121112121211111212221211212212111211111211122111111111111111111111", "positions_angstrom": [[6.449, 6.793, 9.689], [0.33, 9.238, 11.682], [1.892, 4.436, 10.665], [5.01, 8.456, 13.497], [7.308, 0.328, 9.927], [4.228, 0.771, 6.02], [3.615, 0.023, 8.375], [10.018, 6.061, 10.064], [8.544, 1.323, 6.136], [1.654, 8.799, 6.64], [7.317, 7.693, 6.118], [6.32, 3.353, 6.172], [9.438, 8.381, 12.053], [6.686, 5.759, 10.942], [10.498, 6.438, 8.562], [2.902, 9.186, 12.225], [8.974, 4.858, 10.054], [3.289, 8.769, 6.471], [4.272, 9.977, 6.99], [6.898, 8.262, 10.071], [10.313, 1.227, 12.103], [7.0, 3.441, 16.519], [1.027, 1.058, 5.852], [5.726, 3.04, 9.266], [3.034, 5.487, 8.037], [4.665, 2.421, 10.321], [7.544, 6.204, 6.76], [9.35, 7.297, 10.862], [8.376, 9.32, 8.001], [4.388, 9.685, 12.62], [7.719, 4.413, 11.003], [3.107, 3.1, 7.146], [0.102, 6.146, 6.982], [7.594, 2.522, 5.588], [7.888, 10.376, 5.72], [7.1, 3.204, 10.126], [9.104, 5.886, 6.453], [1.35, 9.315, 8.182], [0.369, 0.235, 10.972], [9.854, 0.081, 9.761], [0.767, 5.558, 10.966], [2.081, 4.222, 7.682], [1.308, 1.248, 7.457], [0.946, 4.78, 6.674], [2.177, 1.953, 5.073], [2.031, 3.505, 11.953], [8.712, 1.345, 7.781], [6.914, 9.609, 10.919], [7.343, 9.203, 6.72], [6.665, 4.953, 6.18], [5.443, 9.97, 11.422], [1.139, 9.95, 5.593], [4.281, 0.547, 13.49], [4.079, 5.592, 9.232], [8.544, 0.18, 8.904], [5.803, 9.532, 7.112], [6.145, 2.661, 7.651], [0.892, 7.412, 6.332], [7.179, 6.339, 8.339], [8.099, 4.054, 12.501], [1.585, 3.78, 9.198], [10.184, 1.159, 13.769], [2.012, 0.276, 8.568], [4.918, 3.121, 5.335], [3.326, 5.292, 10.661], [10.025, 1.533, 5.491], [1.732, 0.628, 10.153], [7.699, 0.215, 15.559], [5.229, 4.556, 8.93], [3.613, 2.255, 5.846], [4.831, 6.995, 9.467], [9.86, 7.838, 13.519], [2.175, 9.65, 22.078], [9.181, 7.978, 23.208], [0.442, 5.542, 21.6], [0.448, 6.483, 19.558], [9.239, 2.649, 20.999], [0.414, 0.616, 18.7], [9.19, 4.552, 22.105], [3.982, 4.314, 18.459], [5.638, 7.433, 18.775], [7.431, 6.733, 23.336], [3.581, 0.6, 16.869], [7.274, 1.112, 20.764], [5.679, 1.586, 22.782], [4.422, 3.167, 16.657], [5.732, 3.165, 18.823], [8.614, 0.97, 14.39], [2.335, 6.888, 17.665], [7.529, 3.666, 20.447], [3.922, 0.251, 22.615], [7.423, 0.25, 22.626], [5.678, 7.987, 23.201], [3.873, 3.648, 20.466], [5.372, 5.495, 17.588], [0.683, 1.381, 16.93], [2.34, 1.704, 19.05], [3.933, 9.173, 23.918], [1.65, 5.809, 15.614], [9.181, 1.582, 22.798], [2.397, 2.259, 16.494], [3.783, 0.115, 18.86], [1.497, 8.619, 13.57], [3.942, 5.545, 21.598], [9.998, 7.343, 17.21], [2.18, 1.586, 22.78], [7.313, 6.11, 19.708], [2.17, 7.08, 21.401], [7.421, 4.653, 18.233], [4.122, 1.091, 20.731], [9.347, 4.66, 18.153], [4.128, 8.725, 19.607], [2.127, 2.591, 20.987], [5.692, 4.559, 22.095], [7.181, 8.706, 19.241], [0.42, 0.248, 22.625], [5.672, 7.079, 21.396], [3.931, 6.731, 23.339], [7.57, 6.734, 17.511], [0.427, 9.168, 23.926], [9.583, 9.483, 19.035], [7.763, 0.129, 18.926], [7.421, 9.171, 23.927], [6.24, 1.014, 15.666], [2.19, 4.556, 22.097], [0.432, 6.728, 23.345], [2.121, 4.043, 17.67], [7.446, 5.543, 21.598], [0.46, 3.646, 20.551], [7.055, 5.564, 14.858], [9.772, 5.134, 15.429], [5.68, 9.651, 22.066], [5.374, 4.762, 15.452], [0.635, 10.433, 14.183], [0.496, 5.582, 17.279], [8.984, 7.498, 19.007], [5.737, 2.663, 20.977], [2.177, 7.982, 23.207], [5.807, 0.669, 18.334], [4.252, 6.339, 15.164], [0.514, 1.12, 20.812], [9.184, 7.075, 21.4], [9.175, 9.646, 22.081], [2.297, 7.729, 19.431], [2.856, 7.04, 15.985], [1.859, 9.612, 18.887], [3.95, 2.531, 12.511], [2.119, 6.658, 13.172], [5.843, 2.088, 17.128], [4.19, 6.44, 12.902], [8.385, 3.666, 14.624], [8.112, 9.333, 12.02], [1.136, 4.556, 13.956], [2.642, 8.607, 15.209], [9.181, 1.681, 19.177], [7.335, 9.169, 15.277], [2.49, 2.949, 14.669], [4.841, 9.624, 15.522], [8.326, 0.413, 17.028], [4.834, 4.275, 13.532], [3.901, 6.088, 19.609], [10.348, 2.718, 14.169], [8.458, 7.156, 15.504], [4.943, 8.306, 17.18]]}, "structure_after_r2SCAN": {"cell_angstrom": [10.5, 10.5, 29.0], "elements": "Si O Si O O O O Si Si Si O Si Si O O O O O Si O O O Si Si O O Si O O Si Si O Si O O O O O Si O O Si O O O O O Si Si O O O O Si Si O O O O O O Si Si O O O O Si O Si O O O Hf Hf O Hf Hf O Hf Hf O O O O O O O O O Hf Hf Hf O O O O O O O Hf Hf Hf Hf O O O O Hf O O O Hf O O Hf O O O O O Hf O O O O O Hf O O O O Hf O Hf Hf Hf Hf O O O O O Hf Al O Dy O Al Dy Dy O Dy O O O O Dy O O O O Dy O", "tags": "11111001000011011001110101010110000100111000010100101100000111001011101122211121121121111122211112121112121211111212221211212212111211111211122111111111111111111111", "positions_angstrom": [[6.466, 6.784, 9.696], [0.39, 9.218, 11.568], [1.901, 4.372, 10.624], [5.124, 8.408, 13.25], [7.343, 0.347, 9.933], [4.228, 0.771, 6.02], [3.615, 0.023, 8.375], [10.026, 6.015, 10.047], [8.544, 1.323, 6.136], [1.654, 8.799, 6.64], [7.317, 7.693, 6.118], [6.32, 3.353, 6.172], [9.515, 8.379, 11.987], [6.709, 5.74, 10.945], [10.498, 6.438, 8.562], [2.959, 9.216, 12.04], [8.955, 4.839, 9.945], [3.289, 8.769, 6.471], [4.272, 9.977, 6.99], [6.914, 8.249, 10.085], [10.394, 1.238, 12.019], [7.269, 3.376, 16.303], [1.027, 1.058, 5.852], [5.713, 3.035, 9.24], [3.034, 5.487, 8.037], [4.627, 2.404, 10.239], [7.544, 6.204, 6.76], [9.369, 7.248, 10.853], [8.376, 9.32, 8.001], [4.439, 9.667, 12.473], [7.75, 4.388, 10.948], [3.107, 3.1, 7.146], [0.102, 6.146, 6.982], [7.594, 2.522, 5.588], [7.888, 10.376, 5.72], [7.072, 3.183, 10.126], [9.104, 5.886, 6.453], [1.35, 9.315, 8.182], [0.411, 0.229, 10.903], [9.888, 0.081, 9.706], [0.744, 5.456, 10.972], [2.081, 4.222, 7.682], [1.308, 1.248, 7.457], [0.946, 4.78, 6.674], [2.177, 1.953, 5.073], [2.09, 3.411, 11.872], [8.712, 1.345, 7.781], [6.964, 9.613, 10.905], [7.343, 9.203, 6.72], [6.665, 4.953, 6.18], [5.491, 10.055, 11.317], [1.139, 9.95, 5.593], [4.353, 0.473, 13.427], [4.09, 5.582, 9.218], [8.544, 0.18, 8.904], [5.803, 9.532, 7.112], [6.145, 2.661, 7.651], [0.892, 7.412, 6.332], [7.179, 6.339, 8.339], [8.243, 4.018, 12.403], [1.561, 3.749, 9.162], [10.391, 1.14, 13.67], [2.012, 0.276, 8.568], [4.918, 3.121, 5.335], [3.32, 5.243, 10.619], [10.025, 1.533, 5.491], [1.774, 0.653, 10.132], [7.909, 0.156, 15.342], [5.255, 4.569, 8.909], [3.613, 2.255, 5.846], [4.837, 6.978, 9.528], [10.009, 7.834, 13.428], [2.5, 9.616, 21.814], [9.506, 7.945, 22.944], [0.766, 5.508, 21.336], [0.762, 6.422, 19.301], [9.564, 2.611, 20.727], [0.724, 0.559, 18.453], [9.515, 4.519, 21.841], [4.269, 4.275, 18.217], [5.95, 7.388, 18.53], [7.756, 6.7, 23.072], [3.878, 0.555, 16.634], [7.601, 1.091, 20.513], [6.004, 1.553, 22.518], [4.695, 3.121, 16.431], [6.02, 3.121, 18.579], [8.816, 0.943, 14.214], [2.639, 6.848, 17.439], [7.846, 3.636, 20.178], [4.247, 0.218, 22.351], [7.748, 0.217, 22.363], [6.003, 7.954, 22.938], [4.192, 3.62, 20.222], [5.667, 5.448, 17.348], [0.977, 1.314, 16.688], [2.667, 1.684, 18.772], [4.258, 9.14, 23.654], [1.924, 5.77, 15.418], [9.506, 1.549, 22.534], [2.68, 2.209, 16.285], [4.096, 0.074, 18.612], [1.658, 8.57, 13.42], [4.266, 5.512, 21.334], [10.281, 7.302, 16.984], [2.505, 1.553, 22.516], [7.627, 6.075, 19.462], [2.495, 7.046, 21.137], [7.71, 4.604, 17.996], [4.426, 1.061, 20.476], [9.628, 4.596, 17.88], [4.44, 8.696, 19.376], [2.452, 2.558, 20.728], [6.016, 4.526, 21.831], [7.491, 8.673, 18.999], [0.745, 0.215, 22.361], [5.997, 7.045, 21.132], [4.256, 6.698, 23.075], [7.845, 6.703, 17.292], [0.752, 9.135, 23.663], [9.895, 9.449, 18.797], [8.061, 0.09, 18.69], [7.746, 9.138, 23.663], [6.467, 0.965, 15.444], [2.515, 4.523, 21.833], [0.756, 6.694, 23.081], [2.406, 4.013, 17.446], [7.771, 5.51, 21.334], [0.784, 3.611, 20.289], [7.305, 5.517, 14.674], [10.028, 5.131, 15.194], [6.005, 9.618, 21.802], [5.62, 4.731, 15.225], [0.845, 10.408, 14.031], [0.783, 5.552, 17.077], [9.283, 7.482, 18.772], [6.055, 2.631, 20.722], [2.502, 7.948, 22.943], [6.112, 0.63, 18.1], [4.514, 6.315, 14.934], [0.842, 1.088, 20.55], [9.509, 7.042, 21.136], [9.5, 9.612, 21.817], [2.623, 7.706, 19.183], [3.124, 7.006, 15.757], [2.176, 9.58, 18.646], [4.022, 2.474, 12.456], [2.311, 6.64, 12.989], [6.112, 2.043, 16.894], [4.391, 6.366, 12.678], [8.632, 3.621, 14.48], [8.184, 9.325, 11.98], [1.32, 4.551, 13.79], [2.859, 8.57, 15.014], [9.497, 1.64, 18.914], [7.528, 9.118, 15.042], [2.739, 2.932, 14.471], [5.088, 9.573, 15.294], [8.583, 0.328, 16.791], [5.02, 4.237, 13.33], [4.217, 6.058, 19.356], [10.595, 2.679, 14.106], [8.705, 7.103, 15.297], [5.204, 8.257, 16.962]]}, "notes_on_the_results": {"known_limit": "Where our DFT code holds a lanthanide's 4f shell in the core, it uses pslibrary's PAW files with an added f projector. That projector was set by agreement with VASP, so a repeat in VASP isn't wholly independent. "}, "run_times": ["melt and quench of 2 cells with the learned potential PET-MAD, 64 runs (164 atoms): 2,226 to 5,604 s each on 4 vCPUs (AMD EPYC, Intel Xeon).", "r²SCAN relaxation in our DFT code, 128 runs (164 atoms): 126 to 999 s each on 16 vCPUs (AMD EPYC, Intel Xeon).", "HSE06 single point in our DFT code, 4 runs (164 atoms): 630 to 1,630 s each on 16 vCPUs (AMD EPYC, Intel Xeon)."]}